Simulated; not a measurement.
{"what": "Modifying a surface, as before an etch: added HF, on bare AlN(10-10)", "coverage": "9 HF molecules in the cell, which is 9.7 per nm², or 3/2 for each (1×1) cell of the unreconstructed face", "series": "The coverage changes, through 1, 2, 3, 4, 6 and 9 in the cell.", "method": "Plane-wave PAW DFT in our DFT code, with a smooth cutoff centred on 570 eV, a Γ-centred 2×2 mesh, a dipole correction, and Gaussian smearing of 0.02 eV, extrapolated to zero. Slabs and gases were relaxed in r²SCAN+rVV10. RPBE, rev-vdW-DF2 and HSE06 are single points on the r²SCAN+rVV10 structures and lattice, and of those only rev-vdW-DF2 has dispersion. The cell keeps the untreated lattice, so a modified layer can be strained. Energies have no zero-point, thermal or spin–orbit terms, and none is a barrier. Each slab's energy had a search for lower electronic states, spin-polarised ones included (a lighter one in HSE06). Each gas is the lowest of a few shapes, in each functional's own lowest spin, which needn't be the measured ground state.", "starting_surface": "Al₄₈N₄₈, over 92.6 Å². The slab was cut from the bulk crystal, with 4 bilayers and a bare, relaxed back. The lowest 2 are held.", "search": "Basin hopping with short anneals, on the learned potentials PET-MAD-XS and PET-MAD-S (1.6), which have no spin, tried 22,982 structures, with the added atoms on the surface, in its bonds and beneath it. From the lowest, 200 more were tried on another learned potential. The lowest structures on like materials and with other added elements were also tried here, first on a learned potential. The surface's own atoms could move, but none was added or lost. A structure didn't count if a molecule had come off (but for a hydride that hydrogen bonds hold), if two like added atoms had bonded, if one lay among the held atoms, or if it stood over 6 Å above the starting top. DFT calculated 20 of them and relaxed 14, with PET-MAD-S choosing the optimiser's steps. The lowest in this cell needn't be the real surface's form, nor one that it can reach.", "known_errors": "This surface's values haven't been checked against measurements. On elemental metals, r²SCAN+rVV10 overbound 14 measured adatoms by a mean 12% of their bonds (0.41 eV), and RPBE erred by 5%. Against nine measured enthalpies of reactions among main-group gases, the bare electronic energies were off by a mean 2% (0.16 eV) in r²SCAN+rVV10, 8% in RPBE, 5% in rev-vdW-DF2 and 2% in HSE06. Against four of tungsten's fluorides, which also lack spin–orbit coupling, r²SCAN+rVV10 overbound by a mean 7% (0.9 eV). Removal energies haven't been checked against measurements, and aren't etch rates. They can jump by several eV between coverages, with how well the hole heals. Of about 1,600 whose remaining atoms another calculation also reached, a fifth were over 10% lower with the rest in its lowest known form. RPBE's removal energies can be far below the others'. In one test each on Si, TiN and HfO₂, relaxing the slabs in RPBE at its own volume raised them by 1, 5 and 19% (up to 0.65 eV), which closed under a fifth of that difference. A second search, twice as hard and from another seed, ended over 0.05 eV a cell above or below the first in 3 of 78 plain overlayers, and in 33 of 76 rebuilt layers. Those 33 differed by a median 3% of the mean reaction energy (0.04 eV), and four by over 10%. On the same structures and one k-point, VASP differed from our DFT code by a mean 0.7% in both 173 reaction energies (0.01 eV) and 100 removal energies (0.03 eV). Lower structures can still have been missed. A rebuilt layer's shift of levels depends on the structure that its search ended in, which all the methods share. In 76 such layers a second search moved it by a mean 22% (0.24 eV) in r²SCAN+rVV10, and by up to 2 eV, with a change of sign. It moved 78 plain overlayers' shifts by a mean 4%, and seven of those by 0.05 to 0.5 eV.", "lowest_structure_in_r²SCAN+rVV10": "Back bonds broken in the cell: 6. Added atoms that lie beneath a neighbour, other than H on N, O or a halogen: 2. Atoms other than H, N, O, S and halogens that lie over 1.2 Å from the starting places that they best match: 1 Al (up to 3.2 Å; 1 lifted by over 1.5 Å, and at most 2.8). Still whole: 0 of the 9 HF. New bonds among the surface's own atoms: 2 Al–N. Formed, and still on the surface: 1 NH₃ (1 bonded to an atom of the surface).", "reaction_energies_eV (negative is downhill)": [{"reaction": "HF(g) → HF(surface, split or whole)", "mean_from_the_starting_surface": {"r²SCAN+rVV10": -2.82, "RPBE": -2.3, "rev-vdW-DF2": -2.6, "HSE06": -2.59}, "methods_on_its_sign": "they agree", "mean_from_6_to_9_in_the_cell": {"r²SCAN+rVV10": -1.1, "RPBE": -0.72, "rev-vdW-DF2": -0.96, "HSE06": -0.89}}], "taking_off_an_atom": {"about": "The energy to take one atom of the surface into the gas, alone or with ligands from within 5 Å. PET-MAD-S ranked up to 12 unlike atoms that have enough within that reach, mostly with only their own and the nearest others, and DFT relaxed what the easiest of those left behind. That had no further search, so each value is an upper bound on its reaction's energy in this cell. A lone atom was taken from a modified site. Bonds and moves are net changes, since a like atom can drop into the hole. Only these products were tried.", "from_this_surface": [{"leaves_as": "AlF₃(g)", "its_unpaired_electrons_in_r²SCAN+rVV10": 0, "energy_eV": {"r²SCAN+rVV10": 2.67, "RPBE": 1.73, "rev-vdW-DF2": 2.32, "HSE06": 2.23}, "methods_on_the_sign": "they agree", "bonds_cut": {"Al–N": 1, "Al–F": 2}, "net_bonds_gained_by_the_rest": {"Al–N": 1}, "its_ligands": "It had 3 of its 3 ligands already.", "atoms_tried": 8, "largest_move_of_the_rest_Å": 3.21}, {"leaves_as": "NH₃(g)", "its_unpaired_electrons_in_r²SCAN+rVV10": 0, "energy_eV": {"r²SCAN+rVV10": 1.66, "RPBE": 0.95, "rev-vdW-DF2": 1.48, "HSE06": 1.37}, "methods_on_the_sign": "they agree", "bonds_cut": {"Al–N": 1}, "net_bonds_gained_by_the_rest": {"Al–F": -1}, "its_ligands": "It had 3 of its 3 ligands already.", "atoms_tried": 7, "largest_move_of_the_rest_Å": 0.53}]}, "the_modified_layer": {"about": "All in r²SCAN+rVV10, as means over each group. For the surface's own atoms, two numbers are the values before and after the modification. Bonds are judged by distance. A back bond joins two of the starting surface's atoms, other than H and terminal groups, and counts as broken once it's 25% longer or another atom has gone into it. ICOHP (more negative for a stronger covalent bond, and not a bond energy) and the bond order ICOBI come from our DFT code's own, still provisional projection, and compare only between bonds of the same elements. Bader's charges are left out where their basins are in doubt. Löwdin's depend on the projection, and show only trends.", "added_atoms": [{"atoms": "6 F, bonded to 1 Al", "height_over_those_Å": 1.19, "Bader_charge_e": -0.89, "Löwdin_charge_e": -0.55, "F–Al": {"length_Å": 1.675, "range_Å": [1.65, 1.7], "ICOHP_eV": -7.4, "ICOBI": 0.6}}, {"atoms": "2 F, bonded to 2 Al, with at least one of those over 0.6 Å above it", "height_over_those_Å": 0.36, "Bader_charge_e": -0.91, "Löwdin_charge_e": -0.49, "F–Al": {"length_Å": 1.883, "range_Å": [1.73, 2.07], "ICOHP_eV": -4.77, "ICOBI": 0.36}}, {"atoms": "1 F, bonded to 2 Al", "height_over_those_Å": 0.43, "Bader_charge_e": -0.94, "Löwdin_charge_e": -0.43, "F–Al": {"length_Å": 1.789, "ICOHP_eV": -5.15, "ICOBI": 0.37}}, {"atoms": "9 H, bonded to 1 N", "height_over_those_Å": 0.6, "Bader_charge_e": 0.43, "Löwdin_charge_e": 0.34, "H–N": {"length_Å": 1.023, "ICOHP_eV": -8.8, "ICOBI": 0.84}}], "lowest_and_highest_added_atom_over_the_starting_top_Å": [-0.44, 4.2], "mean_distance_to_the_nearest_like_added_atom_Å": {"H": 2.45, "F": 2.73}, "the_surface's_atoms": [{"atoms": "6 Al, bonded to 1 F of the added atoms", "rise_Å": 0.2, "Bader_charge_e": [2.44, 2.53], "change_of_Löwdin_charge_e": 0.1, "back_bonds_an_atom": {"before": 3.2, "kept": 2.8, "broken": 0.3, "new": {"N": 0.2}}, "kept_back_bonds": {"to": "N", "length_Å": [1.828, 1.869], "ICOHP_eV": [-6.19, -5.67], "ICOBI": [0.731, 0.607]}}, {"atoms": "1 Al, bonded to 2 F of the added atoms", "rise_Å": 0.05, "Bader_charge_e": [2.5, 2.55], "change_of_Löwdin_charge_e": 0.15, "back_bonds_an_atom": {"before": 4.0, "kept": 3.0, "broken": 1.0}, "kept_back_bonds": {"to": "N", "length_Å": [1.895, 1.902], "ICOHP_eV": [-5.48, -5.55], "ICOBI": [0.582, 0.581]}}, {"atoms": "1 lifted Al, bonded to 4 F of the added atoms", "rise_Å": 2.79, "Bader_charge_e": [2.43, 2.62], "change_of_Löwdin_charge_e": 0.37, "back_bonds_an_atom": {"before": 3.0, "kept": 0.0, "broken": 3.0, "new": {"N": 1.0}}}, {"atoms": "6 N, bonded to 1 H of the added atoms", "rise_Å": 0.02, "Bader_charge_e": [-2.44, -2.09], "change_of_Löwdin_charge_e": 0.08, "back_bonds_an_atom": {"before": 3.2, "kept": 2.8, "broken": 0.3, "new": {"Al": 0.2}}, "kept_back_bonds": {"to": "Al", "length_Å": [1.822, 1.879], "ICOHP_eV": [-6.53, -5.59], "ICOBI": [0.75, 0.588]}}, {"atoms": "1 lifted N, bonded to 3 H of the added atoms", "rise_Å": 3.21, "Bader_charge_e": [-2.42, -1.25], "change_of_Löwdin_charge_e": 0.34, "back_bonds_an_atom": {"before": 3.0, "kept": 0.0, "broken": 3.0, "new": {"Al": 1.0}}}], "broken_back_bonds_in_the_cell": 6}, "levels_eV": {"about": "The edges are the highest filled and lowest empty levels on the mesh, from the vacuum over the top face. The whole slab's are often states of its untreated back, so the upper half's take only levels with a third or more of their weight above about the starting slab's middle, and can jump by 1 eV or more as a level crosses that share. They are a thin slab's, which may be surface states, and aren't the bulk's ionisation energy or electron affinity.", "edges": {"r²SCAN+rVV10": {"before": {"whole_slab": [-5.83, -2.68], "upper_half": [-5.83, -2.68]}, "after": {"whole_slab": [-6.84, -3.67], "upper_half": [-6.84, -2.06]}}, "HSE06": {"before": {"whole_slab": [-6.3, -2.43], "upper_half": [-6.3, -2.43]}, "after": {"whole_slab": [-7.47, -3.58], "upper_half": [-7.47, -1.91]}}}, "rise_of_the_vacuum_level_over_the_held_atoms'_potential": {"r²SCAN+rVV10": 1.11, "RPBE": 1.12, "rev-vdW-DF2": 1.0, "HSE06": 1.27}}, "other_structures": {"others_that_r²SCAN+rVV10_relaxed_to_within_0.01_to_0.2_eV_a_cell": 4, "some_with_other_sites_or_bonds (which needn't be the next lowest)": [{"r²SCAN+rVV10_energy_above_this_one_eV_a_cell": 1.59, "added_atoms": "6 F bonded to 1 Al; 6 H bonded to 1 N; 3 F bonded to 1 H; 3 H bonded to 1 F. Broken bonds of the surface's own: 0."}]}, "structure": {"about": "Relaxed in r²SCAN+rVV10, in Cartesian Å, and without its 48 deepest atoms.", "cell": [[10.556, 0.0, 0.0], [-4.685, 8.773, 0.0], [0.0, 0.0, 28.0]], "added": ["H 0.66 7.14 15.05", "F 3.01 8.56 14.85", "H 1.31 6.15 13.93", "H -0.02 7.05 13.56", "F 5.61 0.82 13.01", "F 8.12 0.96 12.56", "F -1.73 6.84 12.50", "F 2.79 4.48 12.48", "F 0.43 2.38 12.48", "F 5.96 5.30 12.48", "F 2.58 7.46 12.14", "H 4.73 7.77 11.85", "H 1.51 0.52 11.84", "H 6.93 3.46 11.83", "H -0.82 4.91 11.81", "H 4.50 1.60 11.78", "F 1.96 5.99 10.46", "H 6.05 0.13 10.42"], "others": ["N 0.87 7.06 14.06", "Al 2.13 8.50 13.45", "Al 3.23 3.81 11.03", "N 4.16 2.12 10.97", "Al 8.03 1.49 10.92", "Al 5.70 5.83 10.91", "Al -2.06 7.31 10.91", "Al 0.23 2.92 10.91", "N 1.67 0.17 10.89", "N 7.15 3.14 10.88", "N 4.84 7.50 10.87", "N -0.65 4.58 10.86", "Al 3.11 7.34 10.14", "N 9.65 1.67 10.03", "N -3.22 6.07 10.03", "Al -2.34 4.43 10.01", "Al 0.01 0.02 10.01", "N 4.59 4.63 10.01", "Al 2.75 1.42 10.00", "Al 5.50 2.97 9.99", "N 1.83 3.10 9.98", "N 6.97 0.26 9.98", "N -0.54 7.50 9.95", "Al 0.28 5.90 9.90", "N 3.40 6.83 8.29", "Al 4.28 5.15 8.24", "N -2.07 3.88 8.23", "N -4.40 8.27 8.23", "Al -0.77 8.04 8.23", "Al -3.50 6.59 8.23", "N 5.76 2.41 8.22", "Al 1.57 3.66 8.22", "Al -1.17 2.20 8.22", "N 3.02 0.95 8.21", "Al 6.64 0.74 8.18", "N 0.66 5.32 8.18", "Al 4.49 8.05 7.35", "Al 1.77 6.59 7.34", "Al 4.10 2.21 7.33", "N 5.94 5.35 7.33", "Al 6.84 3.68 7.33", "Al 1.37 0.74 7.33", "N 3.21 3.89 7.33", "N 8.29 0.95 7.32", "N 0.47 2.41 7.32", "Al -0.99 5.13 7.31", "N 0.87 8.26 7.31", "N -1.88 6.80 7.30"]}, "beyond_DFT": {"method": "The RPA is exact exchange and the random-phase approximation's correlation on PBEsol's orbitals, in our DFT code, as single points without spin on the r²SCAN+rVV10 structures, and rSE adds renormalised single excitations. The slabs have one shifted k-point, or 2×2 where that needed a large correction, and 10 Å or more of vacuum, and the response a cutoff of 200 eV, with our DFT code's own corrections for the mesh and that cutoff. A 2×2 mesh moved three such energies by at most 2%, and six with large corrections by 1 to 22% (about 0.02 eV at most). 400 eV moved three on Si(100) by about 1%. These values haven't been checked against measurements.", "k_mesh": "1×1", "reaction": "HF(g) → HF(surface, split or whole)", "mean_from_the_starting_surface_eV": {"RPA": -2.64, "RPA+rSE": -2.73}}, "run_times": ["r²SCAN+rVV10 relaxation of the starting surface in our DFT code, with other functionals' single points (96 atoms): 544 s on 16 vCPUs (Intel Xeon).", "r²SCAN+rVV10 relaxations of a gas in our DFT code, with other functionals' single points, 3 runs (2 to 4 atoms): 56 to 1,851 s each on 8 vCPUs (AMD EPYC).", "relaxations with the treatment undone, on the learned potential PET-MAD-S (1.6): 29 s on 16 vCPUs (Intel Xeon).", "HSE06 single points in our DFT code, from r²SCAN+rVV10's states, 2 runs (96 to 114 atoms): 525 to 1,074 s each on 32 vCPUs (AMD EPYC 9755, Intel Xeon).", "basin hopping on the learned potentials PET-MAD-XS and PET-MAD-S (1.6), 2 runs (114 atoms): 2,851 to 3,214 s each on 16 vCPUs (AMD EPYC, Intel Xeon).", "random changes to structures, with no calculation: 14 s on 4 vCPUs (AMD EPYC).", "relaxations with a learned potential, and not DFT, 3 runs (114 atoms): 2 to 32 s each on one shared H100.", "r²SCAN+rVV10 relaxations of a coverage's candidates in our DFT code, with other functionals' single points (114 atoms): 962 s on 16 vCPUs (AMD EPYC).", "r²SCAN+rVV10 relaxations of the surfaces that products leave behind, in our DFT code, with other functionals' single points (110 atoms): 554 s on 16 vCPUs (AMD EPYC).", "the RPA on PBEsol's orbitals, in our DFT code, 2 runs (96 to 114 atoms): 31 to 36 s each on one H100.", "the RPA on PBEsol's orbitals, in our DFT code (2 atoms): 10 s on one H200."]}